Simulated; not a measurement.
{"formula": "Rb2Na2IrO4", "space_group": "P2_1/c", "property": "electronic permittivity and Born charges", "method": {"name": "HSE06 perturbation theory, with the ions held, on the structure from r²SCAN, in its magnetic order", "program": "dft", "known_error": "In our tests of HSE06 on 15 magnetic insulators, beside four in which it gave no value or didn't finish, the electronic permittivity was typically 6% from the measured one, and no crystal's mean error was much over 10%, except in two compounds of Eu, whose values were 20 and 51% too high, but no tested crystal had a moment on a 4d or 5d metal."}, "notes": ["The indices and the reflectance, at normal incidence, hold well below the gap and above the vibrations, and the polarisability is by Clausius and Mossotti's relation. A single permittivity is a mean over directions, and the single index and the reflectance follow from the mean electronic permittivity. The principal indices are listed lowest first, and the birefringence is their spread.", "Tensors have x along a and y in the plane of a and b, and a Born tensor is that of the atom at its site's listed position, with a row for each direction of the field. An element's sites are numbered in the structure's order.", "The structure's stability wasn't tested in HSE06.", "The values leave out spin–orbit coupling.", "The remaining notes are on the crystal's structure and ground state.", "With spin–orbit coupling a gap in r²SCAN is usually too narrow, so it needn't be nearer the real one than the gap without.", "The magnetic orders were compared without spin–orbit coupling, which is strong on Ir, and can change which is lowest.", "r²SCAN can choose the wrong magnetic order, or give one to a crystal that really has none."], "caution": "Some of these results are doubtful; see the notes after them.", "values": {"electronic_permittivity": 3.34, "refractive_index": 1.83, "principal_refractive_indices": [1.769, 1.8, 1.906], "birefringence": 0.137, "reflectance_below_the_gap": 0.085, "electronic_polarisability_Å3_per_formula_unit": 15.9, "electronic_permittivity_tensor": [[3.5, 0, 0.22], [0, 3.24, 0], [0.22, 0, 3.26]], "born_charges_e": [{"site": "Rb1", "mean": 1.37, "tensor": [[1.55, 0.01, -0.08], [-0.01, 1.33, -0.09], [-0.02, 0.11, 1.22]]}, {"site": "Rb2", "mean": 1.22, "tensor": [[1.25, 0.13, 0.17], [0.03, 1.05, 0.02], [0.08, -0.06, 1.37]]}, {"site": "Na1", "mean": 1.24, "tensor": [[1.38, -0.17, 0.11], [0.01, 1.08, 0], [0.25, 0.11, 1.24]]}, {"site": "Na2", "mean": 1.02, "tensor": [[0.65, 0.04, -0.3], [-0.04, 1.3, 0.07], [-0.36, -0.09, 1.1]]}, {"site": "Ir", "mean": 2.53, "tensor": [[3.46, 1.27, 1.29], [1.5, 1.89, -2.26], [1.25, -2.08, 2.23]]}, {"site": "O1", "mean": -1.86, "tensor": [[-2.74, -0.78, -0.08], [-1.07, -1.64, 0.16], [-0.08, 0, -1.2]]}, {"site": "O2", "mean": -1.85, "tensor": [[-2.75, 0.9, -0.04], [1.11, -1.63, 0.09], [-0.04, 0.07, -1.17]]}, {"site": "O3", "mean": -1.82, "tensor": [[-1.43, 0.32, -0.6], [0.29, -1.67, 0.93], [-0.52, 0.84, -2.37]]}, {"site": "O4", "mean": -1.84, "tensor": [[-1.37, -0.37, -0.48], [-0.32, -1.72, -1.0], [-0.57, -0.72, -2.43]]}]}, "structure": {"cell": {"a": 6.276, "b": 10.962, "c": 9.789, "beta": 115.68}, "sites": [["Rb", "4e", 0.1472, 0.1325, 0.2723], ["Rb", "4e", 0.1763, 0.6328, 0.0057], ["Na", "4e", 0.0642, 0.1095, 0.9113], ["Na", "4e", 0.4417, 0.6115, 0.4096], ["Ir", "4e", 0.4913, 0.1332, 0.7375], ["O", "4e", 0.2317, 0.0479, 0.746], ["O", "4e", 0.2465, 0.7214, 0.7631], ["O", "4e", 0.2832, 0.2284, 0.5689], ["O", "4e", 0.2915, 0.5445, 0.5869]], "relaxed_in": "r²SCAN", "starting_structure": "a calculated one from the Materials Project"}, "ground_state": {"method": "r²SCAN", "program": "dft", "energy_above_hull_meV_per_atom": 0, "magnetic_order": "antiferromagnetic"}, "notes_on_the_results": {"notes": ["Where the gap without exact exchange is narrow or closed, as it is here, HSE06's electronic permittivity can be far off.", "The remaining notes are on the crystal's structure and ground state.", "The ground state's band edges weren't searched for again with spin–orbit coupling, so its gap with that may be too wide.", "Without a U, the gap in r²SCAN of a compound with moments on an open d shell can be several times too narrow."]}, "run_times": {"this_property": ["HSE06 single point (72 atoms, 6 k-points, spin-polarised): 3.6 min on 16 vCPUs (Intel Xeon).", "HSE06 DFPT permittivity and Born charges with their ground state (72 atoms, 6 k-points, further k-points of its own for the field's response, spin-polarised): 65 min on 32 vCPUs (Intel Xeon).", "Together these used 35 vCPU-hours."]}}